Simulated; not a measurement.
{"formula": "InPuSn2Cl8", "space_group": "P-1", "property": "band gap", "method": {"name": "HSE06, without phonons or spin–orbit coupling", "program": "dft", "known_error": "We have no test on such magnets, and in our tests on four magnetic dioxides of actinides HSE06 missed the measured gap by 0.3 eV on average."}, "notes": ["The least direct gap is taken within one spin.", "Spin–orbit coupling, which is left out, splits a partly filled f shell, and may change this gap markedly.", "Coordinates of k are in the reciprocal axes of the conventional cell.", "The remaining notes are on the crystal's structure and ground state.", "A partly filled 5f shell has several states in r²SCAN, and a calculation can end in one that is up to 0.1 eV per atom above the lowest, with another gap and another ranking of the magnetic orders.", "r²SCAN puts the filled 5f levels of plutonium too high and the empty ones too low, so the real gap may be much wider than r²SCAN's, as it was by 1.5 to 2 eV in our tests of three dioxides.", "r²SCAN+rVV10 can choose the wrong magnetic order, or give one to a crystal that really has none."], "caution": "The crystal's structure or ground state is in some doubt; see the notes after the results.", "structure": {"cell": {"a": 5.947, "b": 6.632, "c": 9.246, "alpha": 84.4, "beta": 86.32, "gamma": 90.47}, "sites": [["In", "1a", 0, 0, 0], ["Pu", "1b", 0, 0, 0.5], ["Sn", "2i", 0.5354, 0.5125, 0.2405], ["Cl", "2i", 0.2254, 0.8307, 0.2775], ["Cl", "2i", 0.2672, 0.87, 0.7186], ["Cl", "2i", 0.261, 0.3458, 0.4635], ["Cl", "2i", 0.2541, 0.3809, 0.0771]], "relaxed_in": "r²SCAN+rVV10", "starting_structure": "a calculated one from the Alexandria database"}, "values": {"band_gap_eV": 2.83, "gap_type": "indirect", "valence_top_at": "zone-boundary point k = (0, 0, 0.5)", "conduction_bottom_at": "zone-boundary point k = (0.5, 0.5, 0.5)", "least_direct_gap_eV": 2.86, "least_direct_gap_at": "zone-boundary point k = (0, 0, 0.5)", "band_gap_with_spin_orbit_eV": null}, "ground_state": {"method": "r²SCAN+rVV10", "program": "dft", "energy_above_hull_meV_per_atom": 79, "band_gap_eV": 1.07, "band_gap_with_spin_orbit_eV": 0.89, "magnetic_order": "ferromagnetic", "kind_of_order_is_decided_in_this_method": false}, "notes_on_the_results": {"notes": ["Both edges belong to the majority spin.", "HSE06 with spin–orbit coupling isn't set up here for magnets. The change that the coupling makes in r²SCAN+rVV10 would leave a gap of 2.64 eV, but what it does to this partly filled shell there needn't hold in HSE06.", "The remaining notes are on the crystal's structure and ground state.", "The ground state's moments on plutonium are the spins alone, without the orbital moments that spin–orbit coupling brings. The real moments on plutonium, and their order, may be quite different, or they may vanish.", "The magnetic order is undecided, since the lowest states are too close to rank with confidence."]}, "run_times": {"this_property": ["HSE06 single point with band energies, 2 runs (12 atoms, 24 k-points, bands at 4 k-points, spin-polarised): 8.7 to 27 min each on 16 vCPUs (Intel Xeon).", "PBEsol+U single point, 2 runs (12 atoms, 8 k-points, spin-polarised): 21 to 33 s each on 4 vCPUs (Intel Xeon).", "PBEsol+U search for the lowest filling of the orbitals (12 atoms, 8 k-points, spin-polarised, light settings): 58 s on 4 vCPUs (Intel Xeon).", "Together these used 9.7 vCPU-hours."]}}